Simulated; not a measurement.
{"formula": "Sr2YbNbO6", "space_group": "P2_1/c", "property": "relaxed structure and ground state", "method": {"name": "r²SCAN0", "program": "dft", "in_general": "The crystal is relaxed with density functional theory in a plane-wave PAW code, using r²SCAN0, a hybrid of r²SCAN with a quarter of exact exchange, with spin. DFT starts from a learned potential's guess (PET-MAD or PET-OMat) where that lies near the starting structure, and from the starting structure too where the guess goes far. A few collinear magnetic orders are tried wherever a moment survives, and the relaxation keeps the starting symmetry unless such an order lowers it. All this is at 0 K, for perfectly ordered crystals, without zero-point energy, spin–orbit coupling, a Hubbard U or long-range dispersion forces. Here r²SCAN relaxes each crystal first and searches its magnetic orders. r²SCAN0 then relaxes it again on a coarser k-mesh, and its energy is corrected to the usual mesh by the change that r²SCAN shows between the two. In HSE06, where we tested it, that leaves an error of about 2 meV per atom in an insulator, and up to 20 in a metal. Where both functionals give a crystal no moments and a gap of over 0.15 eV, and r²SCAN shows that the coarser mesh displaces its structure, that is corrected in the same way."}, "notes": ["Yb's 4f electrons are in the valence. Functionals often place such levels poorly, and we haven't tested r²SCAN0 on them."], "values": {"volume_Å3_per_atom": 13.65, "density_g_per_cm3": 6.54, "formation_energy_eV_per_atom": -3.405, "magnetic_order": "antiferromagnetic", "net_spin_moment_μB_per_formula_unit": 0.0, "largest_atomic_spin_moment_μB": 0.99}, "structure": {"cell": {"a": 5.759, "b": 5.81, "c": 9.971, "beta": 125.09}, "sites": [["Sr", "4e", 0.2571, 0.033, 0.7498], ["Yb", "2a", 0, 0, 0], ["Nb", "2d", 0.5, 0, 0.5], ["O", "4e", 0.1882, 0.0215, 0.2639], ["O", "4e", 0.2662, 0.7013, 0.0382], ["O", "4e", 0.3432, 0.2269, 0.0421]], "relaxed_in": "r²SCAN0", "starting_structure": "a measured one from the Crystallography Open Database", "before_relaxation": {"space_group": "P2_1/c", "cell": {"a": 5.791, "b": 5.822, "c": 10.031, "beta": 125.13}, "sites": [["Sr", "4e", 0.2549, 0.0271, 0.7489], ["Yb", "2a", 0, 0, 0], ["Nb", "2d", 0.5, 0, 0.5], ["O", "4e", 0.192, 0.015, 0.262], ["O", "4e", 0.265, 0.699, 0.035], ["O", "4e", 0.338, 0.227, 0.037]]}}, "measured": ["Measured at 295 K: a = 5.791 Å, b = 5.822 Å, c = 10.031 Å and β = 125.13° (Yang et al., Acta Crystallographica B, 1999; COD 2003132). The relaxed volume is 1.3% smaller. In the measured cell, the relaxed fractional coordinates put every atom within 0.06 Å of its measured place."], "notes_on_the_results": {"notes": ["Relaxed Sr₂YbNbO₆: space group P2_1/c, 20 atoms in the primitive cell, 13.65 Å³ per atom, 6.54 g/cm³", "Neighbours: Sr has 10 O (8 at 2.51 to 2.89 and 2 at 3.26 to 3.29 Å) [2 more O at 3.44 to 3.47 Å]. Yb has 6 O (4 at 2.20 and 2 at 2.21 Å) [YbO₆ octahedron]. Nb has 6 O (4 at 1.98 and 2 at 1.99 Å) [NbO₆ octahedron]. O1 has 1 Nb at 1.98 Å, 1 Yb at 2.20 Å and 4 Sr (2 at 2.51 to 2.63 and 2 at 3.26 to 3.29 Å). O2 has 1 Nb at 1.98 Å, 1 Yb at 2.20 Å and 3 Sr (1 at 2.54, 1 at 2.78 and 1 at 2.89 Å). O3 has 1 Nb at 1.99 Å, 1 Yb at 2.21 Å and 3 Sr (1 at 2.53, 1 at 2.77 and 1 at 2.89 Å). The shortest Sr–Yb distance is 3.39 Å and Sr–Nb 3.40 Å.", "Formation energy: −3.405 eV per atom, from fcc Sr (space group Fm-3m, ferromagnetic in the lowest state that our search found in r²SCAN0, unlike the real metal), fcc Yb (space group Fm-3m), bcc Nb (space group Im-3m) and O₂ molecules.", "Magnetism: antiferromagnetic, with no net moment. Spins are opposed in 3/5 of the Yb–Yb pairs at 5.77 Å and in none at 5.81 Å. The spins form alternating (1 0 −2) layers, 4.7 Å apart. The moments within atomic spheres, whose radii are about 0.4 of each atom's shortest bond and so grow with it, are Yb ±0.99 μB. r²SCAN searched the magnetic orders from nine collinear starts, and its best with opposed spins was then relaxed in r²SCAN0, as were parallel spins. In r²SCAN0 it lies 5.8 meV per Yb below them. The hybrid's coarser k-mesh shifts r²SCAN's own difference between the two by 6 meV per Yb, and may shift the hybrid's by much of that. So that difference isn't given as the energy between orders. In r²SCAN itself, the best order with opposed spins lies 7.1 meV per Yb below parallel spins.", "r²SCAN had relaxed the crystal to 13.83 Å³ per atom.", "Band gap (r²SCAN0): no result, since the search for the band edges couldn't be completed."]}, "run_times": {"this_calculation": ["r²SCAN single point, 3 runs (20 atoms): from 37 s (48 k-points, light settings) to 4.5 min (36 k-points, spin-polarised) on 4 vCPUs (Intel Xeon), summing to 6.8 min.", "r²SCAN single point, 16 runs (spin-polarised): from 15 s (20 atoms, 48 k-points, light settings) to 4.4 min (40 atoms, 80 k-points) on 16 vCPUs, summing to 28 min.", "r²SCAN relaxation, 2 runs (spin-polarised): 4.6 min (20 atoms, 72 k-points, 7 steps) and 5.1 min (40 atoms, 16 k-points, 6 steps) on 16 vCPUs.", "r²SCAN0 single point (40 atoms, 12 k-points, spin-polarised): 30 min on 32 vCPUs (Intel Xeon).", "r²SCAN0 single point (20 atoms, 24 k-points, spin-polarised): 11 min on 16 vCPUs (AMD EPYC).", "r²SCAN0 relaxation (40 atoms, 12 k-points, spin-polarised, 6 steps): 91 min on 32 vCPUs (Intel Xeon).", "r²SCAN0 relaxation (20 atoms, 24 k-points, spin-polarised, 5 steps): 63 min on 16 vCPUs (Intel Xeon).", "r²SCAN single point with band energies, 2 runs (40 atoms, 80 k-points, spin-polarised): 5.4 min (bands at 43 k-points) and 6.7 min (bands at 56 k-points) on 16 vCPUs (Intel Xeon).", "r²SCAN0 single point with band energies (40 atoms, 18 k-points, bands at 4 k-points, spin-polarised): 28 min on 32 vCPUs (Intel Xeon).", "Together these used 113 vCPU-hours."]}}